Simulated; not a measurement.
{"subject": "Segregation of H to the coincidence interface of Rh(111) with TiN(001)", "series": ["Guests at the coincidence interface of Rh(111) with TiN(001), in which the guest changes", "H at the interfaces of Rh (fcc), in which the other material or the faces that meet changes"], "method": "Plane-wave PAW r²SCAN, at a cutoff of 510 eV, with no spin–orbit coupling, zero-point energy or entropy. The periodic cell has 184 sites and one guest for every 1.00 nm² of the interface, 9.7 Å from its images. Its size is fixed, and its second interface, whose atoms are held, is 13.3 Å away across the Rh. The learned potential PET-MAD proposed forms at the interface from 272 starts. r²SCAN relaxed 46 of those forms, mostly the likeliest to be lowest. The perfect crystal, in a cell of 108 sites, was searched likewise. The starts had the guest both on sites and in holes, and an atom that it replaces goes to the perfect crystal. A guest beside a vacancy wasn't tried, and a large one may lie lower there. Nor was it tried on the sites of the TiN or inside that, where it may lie lower. Relaxations ran to 0.015 eV/Å, looser than the program's default, on 4 k-points with a Gaussian smearing of 0.25 eV. Each energy is a single point on 25 k-points, at a smearing of 0.15 eV, with a search for lower electronic states, extrapolated to no smearing. In those the program solves a few k-points and interpolates to the rest, which isn't its default, and the search's trials take a coarser mesh. The other cells' meshes are about as dense. The other methods are such single points on r²SCAN's lowest structures, scaled to their own volume of Rh: PBEsol (480 eV, lengths × 0.9943) and RPBE (480 eV, lengths × 1.0142). Neighbours are an element's atoms up to 1.25 times as far as its nearest. A segregation energy is a form's energy less that of the guest's lowest form in the perfect crystal, so a negative one means that the interface binds it. Whether the guest would dissolve or precipitate isn't tested.", "known_errors": "In our tests on 6 cases at interfaces, twice the area moved the lowest segregation energy by 0.04 eV on average (8% of the mean size, and at most 0.11 eV), and the change in the work of separation by 0.07 eV on average (8% of the mean size, and at most 0.18 eV). Harder searches on other potentials found a form over 0.05 eV lower, in the bulk or at the interface, in none of 20 random cases, and on the faces in 4 of 20. None of those tests had a compound wire or SiO2. ", "lab_check": "Too few measurements could be compared to pass or fail our segregation energies at interfaces. Against the only one, a loosely measured enthalpy at Al's interface with Al₂O₃, r²SCAN bound the guest too weakly, by 57% of the measured size.", "clean_interface": {"method": "r²SCAN", "surface_cells_of_wire_and_partner": [16, 11], "angle_between_their_shortest_lattice_vectors_deg": 4.3, "wire_strain_percent": 0, "partner_principal_strains_percent": [2.4, -0.8], "wire_thickness_A": 13.3, "partner_thickness_A": 8.7, "wire_atoms_in_a_full_layer": 16, "wire_atoms_added_at_the_interface": 0, "wires_outer_layers": [{"atoms": 16, "spacing_from_the_partners_first_layer_A": 2.33}], "pairs_across_the_interface": {"Rh-N": {"shortest_A": 2.12, "within_2.56_A": {"pairs_per_nm2": 5.0, "mean_A": 2.19}}, "Rh-Ti": {"shortest_A": 2.45, "within_3.62_A": {"pairs_per_nm2": 45.0, "mean_A": 2.95}}}, "work_of_separation_J_m2": 2.17, "work_of_parting_one_layer_within_the_wire_J_m2": 3.82, "found_by": "learned potentials' searches over translations and the number of the wire's atoms, with the lowest forms relaxed in r²SCAN. The orientation and termination were chosen, and the interface was kept sharp."}, "in_the_perfect_crystal": [{"form": "interstitial", "r²SCAN": {"nearest_site_of_the_clean_cell_A": 1.9, "guest_to_neighbours_A": {"Rh": [1.94, 1.94, 1.94, 1.94, 1.94, 1.94]}, "guest_Voronoi_volume_A3": 7.3, "largest_move_of_the_host_A": 0.04, "guest_Bader_charge_e": -0.1}}, {"form": "interstitial", "r²SCAN": {"nearest_site_of_the_clean_cell_A": 1.64, "guest_to_neighbours_A": {"Rh": [1.74, 1.74, 1.74, 1.74]}, "guest_Voronoi_volume_A3": 8.3, "largest_move_of_the_host_A": 0.1, "guest_Bader_charge_e": -0.18, "above_the_lowest_eV": 0.24}}], "at_the_interface": [{"form": "interstitial, 2.0 Å from the plane", "such_places_per_nm2": 1.0, "r²SCAN": {"nearest_site_of_the_clean_cell_A": 1.84, "guest_to_neighbours_A": {"Rh": [1.89, 1.89, 1.99, 2.0, 2.06, 2.16]}, "guest_Voronoi_volume_A3": 8.0, "largest_move_of_the_host_A": 0.05, "guest_Bader_charge_e": -0.12, "segregation_energy_eV": -0.24}}, {"form": "interstitial, 2.1 Å from the plane", "such_places_per_nm2": 1.0, "r²SCAN": {"nearest_site_of_the_clean_cell_A": 1.83, "guest_to_neighbours_A": {"Rh": [1.87, 1.87, 1.99, 2.01, 2.01, 2.23]}, "guest_Voronoi_volume_A3": 7.9, "largest_move_of_the_host_A": 0.05, "guest_Bader_charge_e": -0.12, "segregation_energy_eV": -0.21}}, {"form": "interstitial, 2.1 Å from the plane", "such_places_per_nm2": 1.0, "r²SCAN": {"nearest_site_of_the_clean_cell_A": 1.83, "guest_to_neighbours_A": {"Rh": [1.86, 1.89, 1.95, 1.96, 2.12, 2.17]}, "guest_Voronoi_volume_A3": 7.9, "largest_move_of_the_host_A": 0.04, "guest_Bader_charge_e": -0.11, "segregation_energy_eV": -0.2}}, {"form": "interstitial, 2.1 Å from the plane", "such_places_per_nm2": 1.0, "r²SCAN": {"nearest_site_of_the_clean_cell_A": 1.8, "guest_to_neighbours_A": {"Rh": [1.85, 1.87, 1.89, 2.01, 2.08, 2.21]}, "guest_Voronoi_volume_A3": 7.8, "largest_move_of_the_host_A": 0.06, "guest_Bader_charge_e": -0.12, "segregation_energy_eV": -0.19}}, {"form": "interstitial, 2.1 Å from the plane", "such_places_per_nm2": 1.0, "r²SCAN": {"nearest_site_of_the_clean_cell_A": 1.8, "guest_to_neighbours_A": {"Rh": [1.86, 1.86, 1.94, 2.01, 2.03, 2.21]}, "guest_Voronoi_volume_A3": 7.8, "largest_move_of_the_host_A": 0.07, "guest_Bader_charge_e": -0.11, "segregation_energy_eV": -0.18}}, {"form": "interstitial, 2.5 Å from the plane", "such_places_per_nm2": 1.0, "r²SCAN": {"nearest_site_of_the_clean_cell_A": 1.62, "guest_to_neighbours_A": {"Rh": [1.75, 1.8, 1.8, 1.81]}, "guest_Voronoi_volume_A3": 8.9, "largest_move_of_the_host_A": 0.13, "guest_Bader_charge_e": -0.21, "segregation_energy_eV": -0.17}}, {"form": "interstitial, 2.1 Å from the plane", "such_places_per_nm2": 1.0, "r²SCAN": {"nearest_site_of_the_clean_cell_A": 1.78, "guest_to_neighbours_A": {"Rh": [1.83, 1.88, 1.88, 2.0, 2.02, 2.25]}, "guest_Voronoi_volume_A3": 7.7, "largest_move_of_the_host_A": 0.06, "guest_Bader_charge_e": -0.12, "segregation_energy_eV": -0.17}}, {"form": "interstitial, 2.5 Å from the plane", "such_places_per_nm2": 1.0, "r²SCAN": {"nearest_site_of_the_clean_cell_A": 1.61, "guest_to_neighbours_A": {"Rh": [1.74, 1.8, 1.81, 1.82]}, "guest_Voronoi_volume_A3": 8.9, "largest_move_of_the_host_A": 0.13, "guest_Bader_charge_e": -0.21, "segregation_energy_eV": -0.16}}, {"form": "interstitial, 1.6 Å from the plane", "such_places_per_nm2": 1.0, "r²SCAN": {"nearest_site_of_the_clean_cell_A": 1.63, "guest_to_neighbours_A": {"Rh": [1.77, 1.78, 1.81, 1.84]}, "guest_Voronoi_volume_A3": 8.9, "largest_move_of_the_host_A": 0.14, "guest_Bader_charge_e": -0.17, "segregation_energy_eV": -0.16}}, {"form": "interstitial, 0.6 Å from the plane", "such_places_per_nm2": 1.0, "r²SCAN": {"nearest_site_of_the_clean_cell_A": 1.66, "guest_to_neighbours_A": {"Rh": [1.71, 1.77, 1.79], "N": [2.07], "Ti": [2.28, 2.74]}, "guest_Voronoi_volume_A3": 8.4, "largest_move_of_the_host_A": 0.09, "guest_Bader_charge_e": -0.16, "segregation_energy_eV": -0.15}}, {"form": "interstitial, 0.6 Å from the plane", "such_places_per_nm2": 1.0, "r²SCAN": {"nearest_site_of_the_clean_cell_A": 1.61, "guest_to_neighbours_A": {"Rh": [1.72, 1.78, 1.8], "Ti": [2.08, 2.52], "N": [2.34, 2.6]}, "guest_Voronoi_volume_A3": 8.1, "largest_move_of_the_host_A": 0.18, "guest_Bader_charge_e": -0.2, "segregation_energy_eV": -0.15}}, {"form": "interstitial, 0.6 Å from the plane", "such_places_per_nm2": 1.0, "r²SCAN": {"nearest_site_of_the_clean_cell_A": 1.64, "guest_to_neighbours_A": {"Rh": [1.72, 1.74, 1.77], "N": [2.01]}, "guest_Voronoi_volume_A3": 8.4, "largest_move_of_the_host_A": 0.1, "guest_Bader_charge_e": -0.12, "segregation_energy_eV": -0.15}}, {"form": "interstitial, 2.2 Å from the plane", "such_places_per_nm2": 1.0, "r²SCAN": {"nearest_site_of_the_clean_cell_A": 1.82, "guest_to_neighbours_A": {"Rh": [1.86, 1.86, 1.9, 1.97, 2.04, 2.21]}, "guest_Voronoi_volume_A3": 7.7, "largest_move_of_the_host_A": 0.05, "guest_Bader_charge_e": -0.11, "segregation_energy_eV": -0.14}}, {"form": "interstitial, 0.6 Å from the plane", "such_places_per_nm2": 1.0, "r²SCAN": {"nearest_site_of_the_clean_cell_A": 1.67, "guest_to_neighbours_A": {"Rh": [1.73, 1.78, 1.79], "Ti": [2.07], "N": [2.21]}, "guest_Voronoi_volume_A3": 8.3, "largest_move_of_the_host_A": 0.19, "guest_Bader_charge_e": -0.22, "segregation_energy_eV": -0.13}}, {"form": "interstitial, 0.6 Å from the plane", "such_places_per_nm2": 1.0, "r²SCAN": {"nearest_site_of_the_clean_cell_A": 1.65, "guest_to_neighbours_A": {"Rh": [1.73, 1.74, 1.81], "N": [2.16], "Ti": [2.19, 2.51]}, "guest_Voronoi_volume_A3": 8.1, "largest_move_of_the_host_A": 0.11, "guest_Bader_charge_e": -0.17, "segregation_energy_eV": -0.12}}, {"form": "interstitial, 2.5 Å from the plane", "such_places_per_nm2": 1.0, "r²SCAN": {"nearest_site_of_the_clean_cell_A": 1.58, "guest_to_neighbours_A": {"Rh": [1.73, 1.78, 1.79, 1.84]}, "guest_Voronoi_volume_A3": 8.8, "largest_move_of_the_host_A": 0.16, "guest_Bader_charge_e": -0.2, "segregation_energy_eV": -0.12}}, {"form": "interstitial, 1.7 Å from the plane", "such_places_per_nm2": 1.0, "r²SCAN": {"nearest_site_of_the_clean_cell_A": 1.63, "guest_to_neighbours_A": {"Rh": [1.76, 1.76, 1.78, 1.85]}, "guest_Voronoi_volume_A3": 8.7, "largest_move_of_the_host_A": 0.13, "guest_Bader_charge_e": -0.17, "segregation_energy_eV": -0.1}}, {"form": "interstitial, 0.6 Å from the plane", "such_places_per_nm2": 1.0, "r²SCAN": {"nearest_site_of_the_clean_cell_A": 1.58, "guest_to_neighbours_A": {"Rh": [1.71, 1.77, 1.8], "Ti": [2.0]}, "guest_Voronoi_volume_A3": 8.1, "largest_move_of_the_host_A": 0.25, "guest_Bader_charge_e": -0.23, "segregation_energy_eV": -0.1}}], "lowest_form": {"segregation_energy_eV": {"r²SCAN": -0.24, "PBEsol": -0.26, "RPBE": -0.23}, "agreement": "The methods agree on the sign. In r²SCAN, PBEsol and RPBE the interface binds the guest. They span 0.03 eV, or 12% of the largest."}, "cohesion": {"method": "The cell is parted between its two materials by 13 Å of vacuum, with a dipole correction, and relaxed. The change in the work of separation is the guest's energy on the faces less that in its lowest form at the interface (Rice and Wang's measure), so a positive one strengthens it and a negative one embrittles it. This is ideal brittle parting, with no plasticity, and it matters only as far as the guest gathers there. r²SCAN relaxed 5 of the potential's forms on the faces. The two materials stay joined at the cell's second interface.", "lab_check": "This sort missed its lab check, of the sign of a guest's effect on adhesion. With the guest in the lowest form that counted on either face, r²SCAN (in some cases r²SCAN+rVV10) had the right sign in 12 of 13 cases where it lowers a measured adhesion, and in 6 of 11 where it raises one (3 of 11 before we found values on oxides' faces unsound, and stopped counting them). With the guest kept on the wire's face those were 9 of 13 and 9 of 11. Most of the measurements are loose, and a bare face can be far more reactive than a real one.", "doubts": ["Some of these results are doubtful; see the notes after them."], "with_the_guest_on_the_face_of_the_wire": {"form": "added, 1.0 Å beyond the outermost plane of the face of Rh", "r²SCAN": {"guest_to_neighbours_A": {"Rh": [1.84, 1.85, 1.85]}, "largest_move_of_the_host_A": 0.05, "guest_Bader_charge_e": -0.2, "change_in_work_function_eV": 0.02, "segregation_energy_eV": -0.87}, "change_in_work_of_separation_eV_per_guest": {"r²SCAN": -0.63, "PBEsol": -0.55, "RPBE": -0.53}, "at_this_coverage": {"r²SCAN": {"J_m2": -0.1, "percent_of_the_clean_work": -4.6}}, "agreement": "The methods agree on the sign. In r²SCAN, PBEsol and RPBE it lowers the work of separation of the interface. They span 0.10 eV, or 16% of the largest."}, "with_the_guest_on_the_face_of_the_other_material": {"form": "added, 1.8 Å beyond the outermost plane of the face of TiN", "r²SCAN": {"guest_to_neighbours_A": {"Ti": [1.75]}, "largest_move_of_the_host_A": 0.23, "guest_Bader_charge_e": -0.53, "change_in_work_function_eV": 0.61, "segregation_energy_eV": -0.05}, "change_in_work_of_separation_eV_per_guest": {"r²SCAN": 0.19, "PBEsol": 0.58, "RPBE": 0.3}, "at_this_coverage": {"r²SCAN": {"J_m2": 0.03, "percent_of_the_clean_work": 1.4}}, "agreement": "The methods agree on the sign. In r²SCAN, PBEsol and RPBE it raises the work of this parting, which isn't the easiest. They span 0.39 eV, or 67% of the largest."}, "notes_on_the_results": {"doubts": ["In r²SCAN, on the faces, the cell without the guest is magnetic, which may be an artefact."]}}, "structure": {"about": "The lowest form at the interface, relaxed in r²SCAN, in Å, from the guest outwards. The interface is normal to z.", "cell": [[-2.687, 9.309, 0.0], [-10.749, 0.0, 0.0], [0.408, 1.382, 21.998]], "atoms": "H 0.00 0.00 0.00; Rh 0.12 1.44 -1.21; Rh -1.36 0.69 1.13; Rh 1.55 0.59 1.10; Rh -1.25 -0.90 -1.27; Rh 0.03 -1.70 1.16; Rh 1.46 -0.93 -1.29; Rh 0.15 2.96 1.13; Rh -2.60 1.43 -1.33; Rh -2.68 -1.73 0.82; Ti 0.16 0.76 3.25; Rh 2.78 1.43 -1.41; Rh 2.85 -1.72 0.83; Rh 0.13 -3.23 -1.24; Rh 0.12 -0.13 -3.48; N -0.19 -1.41 3.26; N -1.89 1.14 3.23; N 2.24 0.30 3.21; Ti -2.32 -0.94 3.14; Rh -2.66 2.96 0.84; Ti 1.89 -1.81 3.17; Rh -3.99 0.62 0.81; Rh -1.21 3.76 -1.22; Rh 2.82 2.98 0.74; Rh 1.43 3.74 -1.38; Rh 4.14 0.63 0.73; Rh -3.93 -0.92 -1.43; Rh -1.22 2.20 -3.47; Rh -1.33 -4.04 0.80; Rh -2.56 -0.12 -3.51; N 0.53 2.86 3.24; Rh -2.59 -3.24 -1.42; Rh 1.42 2.19 -3.56; Rh 1.42 -4.03 1.14; Rh -1.21 -2.45 -3.50; Rh 4.12 -0.90 -1.45; Rh 2.78 -3.25 -1.35; Rh 2.76 -0.13 -3.58; Rh 1.45 -2.46 -3.52; Ti 2.67 2.38 3.13; Ti -0.59 -3.52 3.16; Ti -1.57 3.29 3.17; N -2.64 -3.07 3.38; N 1.52 -3.92 3.26; Ti -4.01 1.67 3.12; Ti 4.38 -0.20 3.06; N 0.17 0.73 5.32; N -4.34 -0.55 3.35; Ti -0.20 -1.40 5.35; Rh -3.93 3.75 -1.39; Rh -5.27 1.41 -1.44; N 3.98 -2.26 3.34; Rh -3.94 -4.03 0.76; Rh -3.91 2.20 -3.55; Rh 5.45 -1.70 0.73; Rh 4.13 3.74 -1.45; Ti 2.26 0.30 5.34; Ti -1.92 1.15 5.37; Rh -1.21 0.65 -5.68; Rh 4.18 -4.01 0.77; Rh -3.92 -2.46 -3.59; N -2.27 -0.96 5.33; Rh 4.12 2.19 -3.59; Rh 0.13 -4.78 -3.49; N 1.88 -1.81 5.31; Rh 0.14 -1.68 -5.72; Rh 4.11 -2.46 -3.60; Rh 1.45 0.64 -5.78; Ti 0.53 2.86 5.34; Rh -5.28 2.96 0.79; N 4.70 2.00 3.33; N -3.62 3.72 3.37; Rh -5.27 -0.14 -3.59; N 2.62 2.42 5.29; N 3.00 4.53 3.36; N -0.56 -3.50 5.34; N -1.54 3.27 5.33; Rh -2.56 -1.68 -5.69; Ti 3.62 -4.36 3.15; Rh 0.11 2.98 -5.78; Rh -2.58 -4.79 -3.57; Rh 5.47 -3.22 -1.46; Rh 2.78 -4.79 -3.54; Rh 2.79 -1.69 -5.81; Ti -2.64 -3.06 5.36; Ti 1.51 -3.92 5.36; N -3.98 1.58 5.33; N 4.33 -0.12 5.32; Rh -2.54 2.98 -5.68; Ti -4.35 -0.54 5.34; Rh -3.92 0.64 -5.71; Ti 3.97 -2.24 5.34; Rh -1.21 -4.00 -5.68; Rh 2.77 2.97 -5.79; Rh 4.12 0.64 -5.77; Rh 1.47 -4.01 -5.77; Ti 6.06 -2.70 3.01; N 0.91 4.96 5.32; Ti 4.71 1.99 5.34; Ti 0.17 0.75 7.42; Ti -3.62 3.70 5.38; N -0.19 -1.38 7.48; Ti 3.01 4.53 5.34; Ti -5.68 4.16 3.05; N 2.25 0.31 7.46; N -1.91 1.16 7.50; Ti 1.88 -1.78 7.44; Ti -2.27 -0.96 7.48; Rh -1.21 -0.89 -7.84; N 0.54 2.86 7.46; Rh -3.95 -4.01 -5.74; Rh 5.45 -4.79 -3.60; Rh 5.45 -1.68 -5.76; Rh 0.09 1.40 -8.00; Rh 4.13 -4.01 -5.82; Rh 1.44 -0.92 -8.02; Ti 2.62 2.41 7.41; Ti -0.56 -3.50 7.49; Ti -1.54 3.27 7.46; Rh -5.28 2.97 -5.72; Rh -2.55 1.44 -7.81; N 6.04 -2.66 5.36; Rh 0.12 -3.23 -7.91; N -2.63 -3.09 7.53; Rh 2.80 1.44 -7.97; N 1.52 -3.92 7.48; Ti -3.98 1.58 7.48; Ti 4.33 -0.14 7.45; N -4.35 -0.55 7.51; N 3.96 -2.23 7.48; Rh -3.92 -0.91 -7.85; Rh -2.56 -3.23 -7.80; N -5.69 4.11 5.36; Rh -1.25 3.74 -8.00; Rh 1.46 3.76 -8.00; Ti 0.90 4.98 7.43; Rh 4.15 -0.88 -7.98; N 4.70 1.99 7.49; Rh 2.80 -3.25 -8.06; N -3.61 3.69 7.53; N 2.99 4.53 7.48; Rh -3.90 3.75 -7.80; N 0.18 0.76 9.56; Rh -5.28 1.42 -7.90; Ti -0.16 -1.41 9.64; N -2.27 -0.96 9.52; Ti 2.23 0.37 9.59; N 1.88 -1.76 9.54; Ti -1.86 1.14 9.67; Ti 6.05 -2.67 7.49; Ti 0.58 2.87 9.59; N 2.61 2.42 9.43; N -0.54 -3.48 9.58; Rh 5.47 -3.20 -8.00; N -1.51 3.29 9.59; Ti -5.69 4.11 7.49; Rh -2.55 -0.12 -9.95; Rh 0.14 -0.17 -10.32; Rh -1.24 -2.44 -9.99; Rh 1.50 2.20 -10.13; Ti -2.66 -3.02 9.68; Ti 1.55 -3.95 9.59; N 4.33 -0.17 9.55; N -4.01 1.56 9.60; Rh 2.85 -0.08 -10.13; Ti -4.37 -0.51 9.62; Ti 3.95 -2.24 9.57; Rh -1.28 2.17 -10.29; Rh 1.47 -2.55 -10.34; N 0.90 5.00 9.54; Ti 4.64 1.97 9.59; Rh -3.89 2.21 -9.93; Ti -3.64 3.70 9.67; Ti 2.97 4.46 9.58; Rh -6.63 3.76 -7.93; Rh -3.84 -2.44 -10.07; Rh 0.03 -4.78 -10.18; Rh -2.55 -4.77 -9.95; Rh 4.18 2.26 -10.32; Rh 4.18 -2.33 -10.32; Rh -5.16 -0.08 -10.26; N 6.03 -2.71 9.57; Rh 2.83 -4.88 -10.29; N -5.71 4.08 9.59; Rh 5.51 -4.68 -10.34"}, "run_times": ["relaxations with the learned potential PET-MAD, which propose the guest's sites, 4 runs (108 to 184 atoms): 116 to 1,050 s each on 16 vCPUs (AMD EPYC, Intel Xeon).", "r²SCAN relaxation, 4 runs (108 to 109 atoms): 135 to 274 s each on 8 vCPUs (AMD EPYC, Intel Xeon).", "r²SCAN single point, with a search for lower electronic states, in the DFT code, 2 runs (108 to 184 atoms): 35 to 170 s each on one H200.", "r²SCAN single point, with a search for lower electronic states, in the DFT code, 24 runs (109 to 185 atoms): 44 to 180 s each on one H100.", "PBEsol stresses of the perfect crystal, for its lattice, in the DFT code (1 atoms): 6 s on 16 vCPUs (AMD EPYC).", "PBEsol single point, with a search for lower electronic states, in the DFT code, 6 runs (108 to 185 atoms): 22 to 64 s each on one H100.", "RPBE stresses of the perfect crystal, for its lattice, in the DFT code (1 atoms): 5 s on 16 vCPUs (AMD EPYC).", "RPBE single point, with a search for lower electronic states, in the DFT code, 5 runs (109 to 185 atoms): 22 to 63 s each on one H100.", "RPBE single point, with a search for lower electronic states, in the DFT code, 3 runs (108 to 184 atoms): 24 to 46 s each on one H200.", "r²SCAN relaxation, 15 runs (184 to 185 atoms): 246 to 878 s each on 16 vCPUs (AMD EPYC, Intel Xeon).", "r²SCAN relaxation, 39 runs (184 to 185 atoms): 13 to 29 s each on one H100.", "r²SCAN single point, with a search for lower electronic states, in the DFT code (184 atoms): 2,589 s on 16 vCPUs (AMD EPYC).", "PBEsol single point, with a search for lower electronic states, in the DFT code, 2 runs (184 atoms): 29 to 42 s each on one H200.", "r²SCAN relaxation (184 atoms): 18 s on one H200."]}